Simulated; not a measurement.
{"formula": "LaOF", "space_group": "F-43m", "property": "Bader charges", "method": {"name": "r²SCAN, with Bader's analysis of the density", "program": "our DFT code", "known_error": "In our tests on over 100 crystals, our DFT code's and VASP's mean charges of an element differed by 0.01 e in the median, and by about 0.3 e at most, in perchlorates, where our DFT code's match a calculation with all the electrons."}, "notes": ["A Bader charge is not an oxidation state: in a salt it's usually smaller, and in an alloy it also counts how the atoms share the space.", "Our own script averages the atoms' charges, and gives any maximum of the density on a bond between two like atoms of a non-metal or metalloid to those atoms.", "The remaining notes are on the crystal's structure and ground state.", "The gap in r²SCAN is typically 20 to 30% too narrow, by our tests."], "caution": "The crystal's structure or ground state is in some doubt; see the notes after the results.", "structure": {"cell": {"a": 5.744}, "sites": [["La", "4a", 0, 0, 0], ["O", "4c", 0.25, 0.25, 0.25], ["F", "4d", 0.75, 0.75, 0.75]], "relaxed_in": "r²SCAN", "starting_structure": "a calculated one from the Materials Project"}, "values": {"mean_charges_e": {"La": 2.22, "O": -1.39, "F": -0.83}, "mean_basin_volumes_Å3": {"La": 18.1, "O": 16.6, "F": 12.6}}, "ground_state": {"method": "r²SCAN", "program": "our DFT code", "energy_above_hull_meV_per_atom": 49, "magnetic_order": "none"}, "notes_on_the_results": {"notes": ["The remaining notes are on the crystal's structure and ground state.", "The crystal lies 49 meV per atom above another structure of this formula, one from the Materials Project in space group P4/nmm."]}, "run_times": {"this_property": ["Our DFT code, r²SCAN single point with Bader charges (3 atoms, 9×9×9 k-mesh): 3 s on 4 vCPUs (Intel Xeon)."]}}